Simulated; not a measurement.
{"formula": "AsS2", "space_group": "C2/m", "property": "electronic permittivity and Born charges", "method": {"name": "HSE06 perturbation theory, with the ions held, on the structure from r²SCAN+rVV10", "program": "dft", "known_error": "In our tests of HSE06 on 19 crystals without moments, the electronic permittivity was typically 2% from the measured one, and at worst 35% too low."}, "notes": ["The indices and the reflectance, at normal incidence, hold well below the gap and above the vibrations, and the polarisability is by Clausius and Mossotti's relation. A single permittivity is a mean over directions, and the single index and the reflectance follow from the mean electronic permittivity. The principal indices are listed lowest first, and the birefringence is their spread.", "Tensors have x along a and y in the plane of a and b, and a Born tensor is that of the atom at its site's listed position, with a row for each direction of the field. An element's sites are numbered in the structure's order.", "The remaining notes are on the crystal's structure and ground state.", "The gap in r²SCAN+rVV10 is typically 20 to 30% too narrow, by our tests."], "caution": "Some of these results are doubtful; see the notes after them.", "structure": {"cell": {"a": 14.67, "b": 3.686, "c": 11.421, "beta": 123.25}, "sites": [["As", "4i", 0.1286, 0, 0.4382], ["As", "4i", 0.1812, 0, 0.0598], ["S", "4i", 0.1718, 0, 0.8567], ["S", "4i", 0.2917, 0, 0.643], ["S", "4i", 0.4161, 0, 0.4415], ["S", "4i", 0.4691, 0, 0.0624]], "relaxed_in": "r²SCAN+rVV10", "starting_structure": "a guess, made by putting other elements into another crystal's structure, and relaxing or resizing it with learned potentials"}, "values": {"electronic_permittivity": 11.1, "refractive_index": 3.34, "principal_refractive_indices": [2.411, 3.571, 3.852], "birefringence": 1.441, "reflectance_below_the_gap": 0.29, "electronic_polarisability_Å3_per_formula_unit": 11.9, "electronic_permittivity_tensor": [[12.8, 0, -0.03], [0, 14.8, 0], [-0.03, 0, 5.81]], "born_charges_e": [{"site": "As1", "mean": 4.53, "tensor": [[4.53, 0, -1.14], [0, 7.81, 0], [-0.64, 0, 1.26]]}, {"site": "As2", "mean": 4.57, "tensor": [[4.61, 0, 0.9], [0, 7.7, 0], [0.52, 0, 1.41]]}, {"site": "S1", "mean": -2.49, "tensor": [[-2.85, 0, 0.29], [0, -3.85, 0], [-0.31, 0, -0.76]]}, {"site": "S2", "mean": -2.53, "tensor": [[-2.85, 0, 0.12], [0, -4.0, 0], [0.55, 0, -0.73]]}, {"site": "S3", "mean": -1.98, "tensor": [[-1.62, 0, 1.48], [0, -3.87, 0], [0.44, 0, -0.45]]}, {"site": "S4", "mean": -2.11, "tensor": [[-1.82, 0, -1.65], [0, -3.79, 0], [-0.55, 0, -0.72]]}]}, "ground_state": {"method": "r²SCAN+rVV10", "program": "dft", "energy_above_hull_meV_per_atom": 59, "magnetic_order": "none"}, "notes_on_the_results": {"notes": ["Light that passes straight through the layers has indices of 3.571 and 3.852, which differ by 0.281.", "Where the gap without exact exchange is narrow or closed, as it is here, HSE06's electronic permittivity can be far off.", "The structure's stability wasn't tested in HSE06. In r²SCAN+rVV10 a vibration at Γ is imaginary, at 120i cm⁻¹.", "The remaining notes are on the crystal's structure and ground state.", "Another structure of this formula, one from OQMD in space group C2, lies 44 meV per atom below the crystal.", "Another structure of this formula, one from the Materials Project in space group P2_1, whose strongest bonds, judged by their lengths, form chains, lies 41 meV per atom below the crystal."]}, "run_times": {"this_property": ["HSE06 single point (12 atoms, 36 k-points): 15 s on 16 vCPUs (Intel Xeon).", "HSE06 DFPT permittivity and Born charges with their ground state (12 atoms, 36 k-points, further k-points of its own for the field's response): 12 min on 32 vCPUs (Intel Xeon).", "Together these used 6.3 vCPU-hours."]}}